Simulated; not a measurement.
{"formula": "Li5ScCl8", "space_group": "Cmmm", "property": "Bader charges", "method": {"name": "r²SCAN, with Bader's analysis of the density", "program": "our DFT code", "known_error": "In our tests on over 100 crystals, our DFT code's and VASP's mean charges of an element differed by 0.01 e in the median, and by about 0.3 e at most, in perchlorates, where our DFT code's match a calculation with all the electrons."}, "notes": ["Sites are numbered by element in the order of the structure's list, and are given only where an element's atoms differ by 0.05 e or more.", "A Bader charge is not an oxidation state: in a salt it's usually smaller, and in an alloy it also counts how the atoms share the space.", "Our own script averages the atoms' charges, and gives any maximum of the density on a bond between two like atoms of a non-metal or metalloid to those atoms.", "The remaining notes are on the crystal's structure and ground state.", "The gap of a halide in r²SCAN is typically 25 to 35% too narrow, by our tests."], "structure": {"cell": {"a": 7.289, "b": 10.329, "c": 7.33}, "sites": [["Li", "2a", 0, 0, 0], ["Li", "8m", 0.25, 0.25, 0.2286], ["Sc", "2d", 0, 0, 0.5], ["Cl", "4i", 0, 0.2434, 0], ["Cl", "4j", 0, 0.2415, 0.5], ["Cl", "8o", 0.2382, 0, 0.2576]], "relaxed_in": "r²SCAN", "starting_structure": "a calculated one, made by putting other elements into a structure from the Materials Project or the Crystallography Open Database and relaxing it with the learned potential PET-OMat"}, "values": {"mean_charges_e": {"Li": 0.92, "Sc": 2.02, "Cl": -0.82}, "charges_of_unlike_sites_e": {"Cl1": -0.9, "Cl2": -0.81, "Cl3": -0.79}, "mean_basin_volumes_Å3": {"Li": 3.7, "Sc": 9.4, "Cl": 30.9}}, "ground_state": {"method": "r²SCAN", "program": "our DFT code", "energy_above_hull_meV_per_atom": 3, "magnetic_order": "none"}, "run_times": {"this_property": ["Our DFT code, r²SCAN single point with Bader charges (14 atoms, 144 k-points): 24 s on 4 vCPUs (Intel Xeon)."]}}